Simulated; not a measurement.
{"formula": "BaAgO2", "space_group": "P4/mmm", "property": "electric field gradients and quadrupole couplings", "method": {"name": "r²SCAN", "program": "dft", "known_error": "In our tests on 74 crystals, 83 quadrupole couplings of various elements lay typically 10% from the measured ones, and within 25% four times in five, though small ones can be far off."}, "notes": ["The gradients are for atoms at rest. Vzz is the tensor's principal value of largest size. A coupling is the size of eQVzz/h, for the isotope's tabulated quadrupole moment Q (Stone, IAEA, INDC(NDS)-0833, 2021)."], "caution": "Some of these results are doubtful; see the notes after them.", "structure": {"cell": {"a": 4.272, "c": 3.67}, "sites": [["Ag", "1a", 0, 0, 0], ["Ba", "1d", 0.5, 0.5, 0.5], ["O", "2f", 0, 0.5, 0]], "relaxed_in": "r²SCAN", "starting_structure": "a calculated one from the Materials Project"}, "values": {"sites": {"Ag": {"Vzz_1e21_V_per_m2": 11.5, "asymmetry": 0.0}, "Ba": {"Vzz_1e21_V_per_m2": -7.88, "asymmetry": 0.0, "isotope": "137Ba", "quadrupole_coupling_size_MHz": 44.9, "highest_NQR_line_MHz": 22.5}, "O": {"Vzz_1e21_V_per_m2": 16.7, "asymmetry": 0.19, "Vzz_axis": "at right angles to c (towards a neighbouring Ag)", "isotope": "17O", "quadrupole_coupling_size_MHz": 10.3, "highest_NQR_line_MHz": 3.08}}}, "ground_state": {"method": "r²SCAN", "program": "dft", "energy_above_hull_meV_per_atom": 0, "magnetic_order": "none"}, "notes_on_the_results": {"notes": ["By Löwdin's projections, O's p orbital along the axis of Vzz holds 1.42 electrons, and the two across it 1.78 each on average. These counts move charge from anions to cations, so they compare only between sites with like neighbours, and to about 0.03 electron. In our tests such counts followed large changes of a gradient, but not always those of about 10%.", "At Ag and Ba, a coarser mesh of k-points may change the gradient by up to a quarter, or by 0.04 × 10²¹ V/m² where it is small.", "The remaining notes are on the crystal's structure and ground state.", "Learned potentials relaxed some other structures of this formula and put them higher, and DFT didn't calculate them, so one may still be lower.", "By the formula's charges, there are holes on its Ag or its anions, which r²SCAN may spread too far. So the real crystal may have moments or a gap, as most other salts with such holes do in our calculations."]}, "run_times": {"this_property": ["r²SCAN single point with electric field gradients (4 atoms, 14,196 k-points): 12 s on 16 vCPUs (AMD EPYC).", "r²SCAN single point with electric field gradients (4 atoms, 5,880 k-points): 16 s on 4 vCPUs (AMD EPYC).", "r²SCAN single point (4 atoms, 3,146 k-points): 16 s on 4 vCPUs (AMD EPYC).", "Together these used 5.3 vCPU-minutes."]}}